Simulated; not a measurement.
{"formula": "V4Cr3", "space_group": "R-3m", "property": "magnetocrystalline anisotropy and orbital moments", "method": {"name": "r²SCAN with spin–orbit coupling, in the projected form, by second variation, summed by tetrahedra", "program": "dft", "known_error": "On 20 ferromagnetic metals in our tests, given their measured structures and orders, it had the measured easy direction for 16 and the anisotropy constant within a factor of two for 10, but another order can reverse its sign. r²SCAN has no unique form for spins that can tilt. On 60 random magnets with small cells, in the DFT code but with smearing, older PAW data and coarser k-meshes, the spin–orbit part in its multicollinear form, which we trust less, differed from the projected form's by a median of 21%, and had the other sign for 6. In the projected form, second variation came within 10% of self-consistent runs for 56 of the 58 of those that had both."}, "notes": ["The anisotropy is for 0 K, and includes the dipolar energy. We haven't tested the orbital moments against measurements.", "The remaining notes are on the crystal's structure and ground state.", "r²SCAN can give a metal moments that are too large, or that the real one lacks, and can choose the wrong order."], "values": {"anisotropy_constant_MJ_per_m3": 0.17, "anisotropy_energy_meV_per_magnetic_atom": 0.023, "easy_axis": "c", "direction_is_clear_of_the_k_point_error": true, "orbital_moments_μB": {"spins along c": {"V1": -0.005, "V2": -0.014, "Cr2": -0.012}, "spins along a": {"V1": -0.006, "V2": -0.015, "Cr2": -0.014}}}, "structure": {"cell": {"a": 4.081, "c": 18.394}, "sites": [["V", "6c", 0, 0, 0.2871], ["V", "6c", 0, 0, 0.4288], ["Cr", "3a", 0, 0, 0], ["Cr", "6c", 0, 0, 0.1422]], "relaxed_in": "r²SCAN", "starting_structure": "a calculated one from the Alexandria database"}, "ground_state": {"method": "r²SCAN", "program": "dft", "energy_above_hull_meV_per_atom": null, "magnetic_order": "antiferromagnetic"}, "notes_on_the_results": {"notes": ["In the calculated order, spins are opposed in all of the Cr2–V2 pairs at 2.51 Å and in all of the Cr2–Cr2 pairs at 2.52 Å. An element's sites are numbered as they come in the structure. The real crystal's pattern can be another.", "Spin–orbit coupling is added to the collinear state by second variation. In r²SCAN the spin moments within atomic spheres are V1 ±0.26, V2 ±0.98, Cr2 ±1.77 μB. The magnetic atoms are taken to be those of V2 and Cr2.", "The easy axis is c. Spins at right angles to it, along a, cost 0.0232 meV per magnetic atom more, so K = 0.168 MJ/m³, to within about 0.028 from the k-points and how they are summed.", "In meV per magnetic atom, the energy along a less that along c is made of +0.0133 from spin–orbit coupling in second variation with smearing, −0.0026 from removing the smearing and +0.0126 from the dipolar fields between the atoms (without a sample's shape). Half the change in each element's spin–orbit energy is V +0.0081, Cr +0.0050. That splits what two elements cause together equally between them, and would add up to the first part if second order were exact.", "Orbital moments are means over a site's atoms, projected on orthogonalised (Löwdin) atomic orbitals, in second variation, and positive where parallel to the atom's spin.", "The dipolar part is summed over the spin density of the run without spin–orbit coupling. It leaves out each atom's field on itself, taking an atom to be all the points that lie nearest to it. With touching spheres as the atoms, it would be +0.0131 meV per magnetic atom, in place of +0.0126.", "In its projected form, r²SCAN sees the spin density only along the direction that is being tested, so a tilt of the spins away from that direction has no exchange field.", "The finest k-mesh has 4,000 points. The directions' energies are summed on it by tetrahedra, which have no smearing but converge more slowly with the k-mesh. The density, the spin and orbital moments and the elements' shares have a Gaussian smearing of 0.1 eV. The PAW data and the cutoff, of 528 eV, are the defaults of the DFT code.", "The remaining notes are on the crystal's structure and ground state.", "The energy above the hull isn't given."]}, "run_times": {"this_property": ["r²SCAN single point (7 atoms, 500 k-points, spin-polarised): 58 s on 4 vCPUs (Intel Xeon).", "NumPy and SciPy, dipolar sum over the spin density: 6 s on 4 vCPUs (Intel Xeon).", "r²SCAN single point with force-theorem magnetic anisotropy, continued from the converged state (7 atoms, 500 k-points, 4,000-point k-mesh for the non-self-consistent bands, spin-polarised): 7.9 min on 4 vCPUs (Intel Xeon).", "Together these used 36 vCPU-minutes."]}}